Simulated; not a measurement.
{"formula": "RbLiTiSe3", "space_group": "C2/c", "property": "relaxed structure and formation energy", "method": {"name": "r²SCAN+rVV10", "program": "dft"}, "notes": ["A learned potential took the relaxation's first steps, and DFT finished it. No distortion of lower symmetry was looked for, except any that an order of spins or orbitals brings, so the crystal may be unstable against one.", "The hull is built from a list of measured and predicted phases of these elements, in the same method. Most of those were relaxed by a learned potential and then loosely by DFT, which in a few left the potential's cell as it was.", "In our tests the cohesive energies of 22 transition metals missed by 0.4 eV per atom on average, and a compound carries its elements' errors in proportion.", "A label such as Se1 counts that element's sites, in the structure's order.", "The formation energy is relative to bcc Rb, bcc Li, ω-Ti (lower in r²SCAN+rVV10 than its usual form) and trigonal Se."], "caution": "Some of these results are doubtful; see the notes after them.", "values": {"formation_energy_eV_per_atom": -1.413, "energy_above_hull_meV_per_atom": 17, "cohesive_energy_eV_per_atom": 3.99, "band_gap_eV": 0.96, "gap_is_direct": true, "least_direct_gap_eV": 0.96, "density_g_per_cm3": 4.04, "volume_Å3_per_atom": 25.82, "magnetic_order": "none", "dimensions_of_bonding": 3, "is_polar": false, "nearest_neighbours_Å": {"Ti–Se": 2.32, "Li–Se": 2.54, "Rb–Se": 3.44}, "neighbours": {"Rb": "8 Se at 3.44 to 3.69 Å [RbSe₈ cube]", "Li": "5 Se (1 at 2.54, 2 at 2.60 and 2 at 2.80 Å)", "Ti": "5 Se (1 at 2.32, 2 at 2.49 and 2 at 2.59 Å) [TiSe₅ trigonal bipyramid]", "Se1": "1 Ti at 2.32 Å, 1 Li at 2.54 Å and 4 Rb (2 at 3.44 and 2 at 3.52 Å)", "Se2": "2 Ti at 2.49 and 2.59 Å, 2 Li at 2.60 and 2.80 Å and 2 Rb at 3.60 and 3.69 Å"}, "shortest_distances_of_other_pairs_Å": {"Ti–Ti": 3.73, "Li–Ti": 3.89, "Li–Li": 3.89}, "lowest_mixture_of_other_formulas": [{"formula": "Rb2Li2TiSe4", "space_group": "P4_2/mcm", "share_of_atoms": 0.75, "formation_energy_eV_per_atom": -1.472, "structure_is_by_analogy": true}, {"formula": "TiSe2", "space_group": "P-3m1", "share_of_atoms": 0.25, "formation_energy_eV_per_atom": -1.304, "structure_is_from": "the Materials Project"}], "energy_above_that_mixture_meV_per_atom": 17}, "structure": {"cell": {"a": 7.032, "b": 13.041, "c": 6.858, "beta": 99.84}, "sites": [["Rb", "4e", 0, 0.2445, 0.25], ["Li", "4e", 0, 0.9297, 0.25], ["Ti", "4e", 0, 0.5567, 0.25], ["Se", "4e", 0, 0.7348, 0.25], ["Se", "8f", 0.2395, 0.4707, 0.5067]], "relaxed_in": "r²SCAN+rVV10", "before_relaxation": {"source": "a calculated one, made by putting other elements into a structure from the Materials Project or the Crystallography Open Database and relaxing it with the learned potential PET-OMat", "space_group": "C2/c", "cell": {"a": 7.138, "b": 13.12, "c": 6.971, "beta": 94.56}, "sites": [["Rb", "4e", 0, 0.2409, 0.25], ["Li", "4e", 0, 0.9309, 0.25], ["Ti", "4e", 0, 0.5568, 0.25], ["Se", "4e", 0, 0.7346, 0.25], ["Se", "8f", 0.238, 0.4826, 0.499]]}}, "notes_on_the_results": {"notes": ["Through its 5 Se, Li shares edges with 2 Li and 2 Ti, and corners with 5 Ti. Through its 5 Se, Ti shares edges with 2 Li and 2 Ti, and corners with 5 Li. That count leaves out Rb.", "Another structure of this formula, one from Alexandria in space group Cmcm, lies 8 meV per atom above the crystal.", "No moments survive from a start with parallel spins.", "The band gap is direct, at Γ.", "At its size, the gap in r²SCAN+rVV10 is typically 20 to 40% too narrow, by our tests, and can be under half the real one."], "on_the_method": {"known_error": "On compounds with a large volume per atom in our tests, it missed measured formation enthalpies by 0.06 eV per atom and volumes by 1.7% on average. Its competing phases and elements may have used any of our builds. Put on one zero, their energies agreed within 0.13 meV per atom in nine of ten, but about one magnetic run in fifty ended in another state."}}, "run_times": {"relaxation_and_ground_state": ["The learned potential PET-MAD, first guess at the structure, which DFT may not use (12 atoms): 18 s on 4 vCPUs (AMD EPYC).", "r²SCAN+rVV10 single point (12 atoms, 32 k-points, spin-polarised): 17 s on 4 vCPUs (AMD EPYC).", "r²SCAN+rVV10 single point, 2 runs (12 atoms): 10 s (135 k-points) and 13 s (192 k-points) on 16 vCPUs.", "r²SCAN+rVV10 relaxation, 2 runs (12 atoms): 7 s (64 k-points, 2 steps) and 12 s (32 k-points, 8 steps) on 16 vCPUs (AMD EPYC).", "r²SCAN+rVV10 single point with band energies (12 atoms, 80 k-points, bands at 110 k-points): 14 s on 16 vCPUs (AMD EPYC).", "r²SCAN+rVV10 single point with band energies (12 atoms, 80 k-points, bands at 5 k-points): 20 s on 4 vCPUs (Intel Xeon).", "Together these used 19 vCPU-minutes."]}}